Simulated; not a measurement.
{"material": "amorphous Sb₁₂In₁₁Te₇₇", "nominal_atomic_percent": {"In": 11.0, "Sb": 12.0, "Te": 77.0}, "how_its_cells_were_made": "A learned potential (a NEP) cooled 6 melts of about 100 atoms (starting temperature 1200 K) at 0.7 to 2.1 K/ps, under 0.3 GPa, and another, PET-MAD, annealed them. VASP, in r²SCAN+rVV10 without spin, then relaxed each glass's atoms and volume at 0 K. The melts were cooled under a load, which was chosen to bring six trial glasses near their measured densities. So fast a quench leaves more disorder than a real glass has, and the composition may really crystallise or unmix.", "cells": 6, "density": {"method": "The volume that VASP's r²SCAN+rVV10 gave after the learned potential's quench.", "known_error": "It was about 4% under the measured density in 32 chalcogenide glasses and films.", "g_per_cm3": 5.88}, "thermal_conductivity": {"method": "Calculated by the harmonic theory of Allen and Feldman, in r²SCAN+rVV10 without spin, by our plane-wave PAW DFT code. That relaxed each cell's atoms again at its volume, to 0.003 eV/Å, and found its force constants by perturbation theory, at 300 eV and Γ. They were interpolated to 4×4×4 wavevectors, with the long-ranged forces of the Born charges. Those forces are left out in cells 2, 3 and 4, where the filled and empty levels at that k-point, which may be a defect's, lie within 0.5 eV, and the levels there are smeared by 0.05 eV. A mode's diffusivity sums its couplings to the others by the heat flux, and we gave that sum's delta function a Gaussian's standard deviation of 0.25 to 0.28 meV, which is four spacings of the lower half of the modes. The modes have Bose–Einstein statistics, and the structure is frozen at every temperature. Anharmonicity, the long free paths of sound waves, any electrons' heat and a film's interfaces are left out.", "known_error": "It usually reads low, and it failed its check on changes. For about 35 chalcogenide glasses and films at room temperature, it gave a median of about 0.75 of the measured value, and 0.6 to 1.15 for eight in ten. Most bulk selenides read about 0.7, as did Ge₂Sb₂Te₅, the best-measured film, while one laboratory's films and two Te-rich glasses mostly read high. It followed the changes among bulk Ge–Ga–Se glasses, but among like tellurides it did worse than assuming none. Other temperatures are unchecked, and many such glasses soften or crystallise below 600 K.", "numerical_tests": "In tests on about ten chalcogenide cells, another k-point moved the value at 300 K by up to 4%, and the recommended 500 eV by about 1% at most. Leaving out the Born charges' forces lowered it by 2 to 6%. VASP's force constants, with our own sum, gave 7% more in one cell. Twice the atoms moved GeSe₂'s by −1 ± 3%.", "cautions": ["Some of these results are doubtful; see the notes after them."], "at_300_k_w_per_m_k": 0.146, "its_standard_error_over_the_cells": 0.003, "by_cell_at_300_k_w_per_m_k": {"1": 0.152, "2": 0.137, "3": 0.141, "4": 0.159, "5": 0.146, "6": 0.143}, "thermal_diffusivity_at_300_k_mm2_per_s": 0.128, "by_temperature_w_per_m_k": {"100 K": 0.138, "150 K": 0.143, "200 K": 0.145, "250 K": 0.146, "300 K": 0.146, "400 K": 0.147, "500 K": 0.147, "600 K": 0.147}, "notes_on_the_results": {"cautions": ["In cell 1, the Bragg reflections are near or over our limit for a glass, so there may be some crystalline order.", "In cells 3, 5 and 6, some interpolated modes away from Γ are imaginary, and are left out."]}}, "minimum_thermal_conductivity": {"method": "Cahill and Pohl's formula, for comparison, with the speeds of sound from Voigt's averages of VASP's r²SCAN+rVV10 elastic constants. For those a learned potential proposed how the ions follow a strain.", "known_error": "It reads high. For about 35 chalcogenides, the value at 300 K was a median 1.3 times the measured one, and 1.1 to 2.1 for eight in ten. Such cells' Young's moduli average about 14% under the measured ones, so the speeds are probably a little low.", "longitudinal_and_transverse_speeds_km_per_s": [2.21, 1.17], "at_300_k_w_per_m_k": 0.23, "at_high_temperature_w_per_m_k": 0.23}, "thermodynamics": {"method": "Our harmonic sums over the same r²SCAN+rVV10 modes of our DFT code, at constant volume.", "known_error": "They weren't checked against measurements. They leave out anharmonicity, expansion, the glass transition and the configurational entropy.", "heat_capacity_j_per_g_k": {"100 K": 0.169, "150 K": 0.184, "200 K": 0.19, "250 K": 0.193, "300 K": 0.195, "400 K": 0.196, "500 K": 0.197, "600 K": 0.198}, "vibrational_entropy_at_300_k_j_per_k_and_mole_of_atoms": 50.8, "zero_point_energy_mev_per_atom": 16.6}, "vibrations": {"method": "Our sums over the same harmonic r²SCAN+rVV10 modes and Allen–Feldman diffusivities of our DFT code, with the cells pooled. A participation ratio is 1 where all atoms share a mode's energy equally.", "known_error": "They weren't checked against measurements. In four cells of various glasses, VASP's wavenumbers agreed within about 5 cm⁻¹ (root mean square). So small a cell describes the lowest band poorly, and overstates a localised mode's participation ratio.", "columns": ["per cent of the modes", "their mean diffusivity in mm²/s", "per cent of the conductivity at 300 K", "their mean participation ratio at Γ", "per cent of the infrared intensity at Γ, by the Born charges of cells 1, 5 and 6"], "by_wavenumber_per_cm": {"0 to 20": [3.7, 0.482, 14.1, 0.42, 1.4], "20 to 40": [13.7, 0.26, 28.3, 0.52, 6.2], "40 to 60": [17.4, 0.175, 24.2, 0.51, 10.7], "60 to 80": [15.0, 0.126, 15.0, 0.43, 16.8], "80 to 100": [9.8, 0.08, 6.2, 0.27, 12.9], "100 to 120": [9.7, 0.053, 4.0, 0.22, 16.0], "120 to 140": [9.6, 0.047, 3.5, 0.23, 15.5], "140 to 160": [11.0, 0.04, 3.4, 0.22, 13.1], "160 to 180": [8.8, 0.02, 1.3, 0.13, 6.7], "180 to 200": [1.2, 0.003, 0.0, 0.04, 0.8]}}, "dielectric_response": {"method": "Perturbation theory in r²SCAN+rVV10 by our DFT code, on one shifted k-point, with the ions' part from the harmonic modes at Γ. One soft mode can dominate that part in a cell, so these are medians over cells 1, 5 and 6.", "known_error": "These weren't checked against measurements, and defect levels in a quenched cell's gap can inflate them. In 99 chalcogenide cells the electronic constant was a median 6% above that of a method in VASP, and the static one 9%. In cells 1, 5 and 6, the program warned that the k-points may be too few for this response.", "electronic_dielectric_constant": 19.3, "static_dielectric_constant": 49.2, "mean_born_charges_e": {"In": 3.22, "Sb": 3.57, "Te": -1.01}}, "notes_on_the_results": {"remarks": ["1 of the 6 melts showed Bragg peaks at first, and ended amorphous only when cooled again, faster."]}, "run_times": ["r²SCAN+rVV10 relaxation, perturbation theory with a field and Allen–Feldman sums in our DFT code, 3 runs (97 to 103 atoms): 2,893 to 4,432 s each on 16 vCPUs (AMD EPYC, Intel Xeon).", "r²SCAN+rVV10 relaxation, perturbation theory and Allen–Feldman sums in our DFT code, 3 runs (97 to 103 atoms): 3,152 to 4,079 s each on 16 vCPUs (AMD EPYC)."]}